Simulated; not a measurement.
{"formula": "ScPtGaSi", "space_group": "C2/m", "property": "plasma frequency and Fermi velocity", "method": {"name": "r²SCAN", "program": "The DFT code and BoltzTraP2 26.3.1", "known_error": "In our tests on 28 metals, its plasma frequencies missed the measured ones by 13% in the median and were mostly too high, most of all in the magnets Fe and FeSn, at 1.7 and 2.6 times the measured."}, "notes": ["BoltzTraP2 interpolated the bands from 431 irreducible k-points. The sums over the Fermi surface are at 300 K, without spin–orbit coupling. The plasma frequency is Drude's, unscreened. All electrons are taken to have one mean free path λ, which isn't calculated. Correlations that make electrons heavier are left out."], "values": {"plasma_frequency_eV": 3.63, "rms_fermi_velocity_1e5_m_per_s": 5.4, "resistivity_times_mean_free_path_1e-16_ohm_m2": 23.0, "lowest_plasma_frequency_eV": 3.39, "highest_plasma_frequency_eV": 3.9, "resistivity_times_mean_free_path_along_best_axis_1e-16_ohm_m2": 18.4, "resistivity_times_mean_free_path_along_worst_axis_1e-16_ohm_m2": 26.5}, "structure": {"cell": {"a": 9.676, "b": 4.159, "c": 6.443, "beta": 91.68}, "sites": [["Sc", "4i", 0.0798, 0, 0.2558], ["Pt", "4i", 0.2062, 0, 0.7273], ["Ga", "4i", 0.3718, 0, 0.0462], ["Si", "4i", 0.3789, 0, 0.4488]], "relaxed_in": "r²SCAN", "starting_structure": "a calculated one from the Open Quantum Materials Database"}, "ground_state": {"method": "r²SCAN", "program": "dft", "energy_above_hull_meV_per_atom": 43, "magnetic_order": "none"}, "notes_on_the_results": {"notes": ["The plasma frequency is 3.90 eV along [10−1], 3.57 along b and 3.39 at 23° from [101], with a root mean square of 3.63. On their own k-mesh, these sums have 0.28 states per eV and atom at the Fermi level.", "The resistivity times λ is 18.4 × 10⁻¹⁶ Ω m² at 2° from [10−1], 25.9 along b and 26.5 at 25° from [101], with a harmonic mean of 23.0."]}, "run_times": {"this_property": ["r²SCAN single point with band energies, 3 runs (8 atoms, 360 k-points): from 9 s (bands at 164 k-points) to 13 s (bands at 320 k-points) on 16 vCPUs (AMD EPYC), summing to 34 s.", "BoltzTraP2, band interpolation and Boltzmann transport, 2 runs (8 atoms, 5 bands): 9 s (164 irreducible k-points) and 9 s (431 irreducible k-points) on 4 vCPUs (Intel Xeon).", "Together these used 10 vCPU-minutes."]}}